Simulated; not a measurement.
{"molecule": "Ru(CO)3(PF3)", "what": "The cross section and rate for the ionisation of tricarbonyl(trifluorophosphine)ruthenium by electrons, with its polarisability, in the gas", "formula": "C3F3O3PRu", "ligands": {"CO": "carbonyl", "PF3": "trifluorophosphine"}, "about": "Each species is calculated as one molecule in vacuum, in its lowest form found. Molecules are chosen to fill series, and some have never been made.", "series": ["The ions of M(CO)3(PF3), in the gas", "The ions of Ru(CO)3L (L neutral), in the gas", "The ions of Ru(CO)ₙ(PF3), in the gas", "The ions of Ru(CO)₄₋ₙ(PF3)ₙ, in the gas"], "method": {"structure": "The lowest form found of the neutral, a singlet, from starts that the learned potential OrbMol-v2 proposed. It was relaxed in ωB97X-D3(BJ), in PySCF.", "cross_section": "The binary-encounter-Bethe (BEB) model of Kim and Rudd (Phys. Rev. A 50, 3954), a formula with no fitted constant, on the binding and kinetic energies of Hartree–Fock orbitals from PySCF 2.15.1. Those are in def2-TZVP. The level with the largest share (98%) of the orbital that ωB97X-D3(BJ)'s ion lacks is moved to ωB97M-V's vertical ionisation energy, as is any that lies above that, and the others keep Hartree–Fock's energies, which are often too deep. The rates depend strongly on those levels, so they're rougher than the peak. It's the total over all the ions that a collision gives, but leaves out excitation followed by autoionisation. Orbitals of like energies are listed together. Atoms beyond Ne have that basis uncontracted, and SBKJC core potentials, after Huo and Kim (Chem. Phys. Lett. 319, 576). Ionisation from those cores is left out.", "on_G₀W₀'s_levels": "The same sum, on ωB97X-D3(BJ)'s orbitals in that basis, with their binding energies from PySCF's G₀W₀ (density-fitted, by analytic continuation), and with no level moved. Each estimates a band of the photoelectron spectrum, without spin–orbit coupling, though beyond about 20 eV a real band often breaks up into satellites. Levels that DFT puts deeper than 40 eV only keep DFT's energies, and are marked so. A level's make-up is Löwdin's, in the free atoms' orbitals.", "dipole_and_polarisability": "ωB97M-V without its VV10 term, in PySCF, with all electrons in x2c-TZVPPall and diffuse functions. The polarisability is the electronic part alone, from the dipole in small static fields."}, "checks_against_measurements": ["On 1 measured peak cross section of a transition metal's compound, BEB on Hartree–Fock's levels is off by 0.30 Å² (2.0%), but that is too few to judge. BEB on G₀W₀'s levels is off by 9.7%.", "The rates, and the cross sections away from the peak, aren't checked.", "On 23 measured first photoelectron bands of transition metals' compounds (mostly closed shells), G₀W₀ is off by a mean of 0.25 eV (2.6%) and at most 0.7 eV, which passes the limit of 5% that was set beforehand. Their deeper levels aren't checked.", "On 16 measured polarisabilities (of hydrides, halides, three metallocenes and OsO4), ωB97M-V is off by a mean of 0.31 Å³ (3.6%), which passes the limit of 6% that was set beforehand, as do its trends. It had no case like this one, so this counts as unchecked."], "vertical_ionisation_energy_eV": {"ωB97M-V": 8.29, "PBE0-D3(BJ)": 8.41, "r²SCAN-D4": 8.46, "B2GP-PLYP-D3(BJ)": 8.69}, "Hartree–Fock_orbitals_[binding_eV,kinetic_eV,electrons]": [[9.1, 52.3, 2, "moved to the ionisation energy"], [9.9, 56.3, 2], [11.0, 61.0, 2], [11.7, 58.9, 2], [14.8, 51.6, 2], [16.7, 53.4, 2], [17.6, 52.9, 6], [18.1, 54.0, 8], [18.3, 89.1, 4], [18.8, 81.4, 2], [19.3, 53.1, 2], [19.8, 81.0, 4], [21.1, 67.5, 2], [21.7, 72.9, 6], [22.6, 67.8, 4], [25.2, 62.4, 2], [41.5, 77.8, 6], [44.6, 104.7, 4], [46.1, 92.7, 2], [60.2, 59.3, 6], [87.5, 37.0, 2], [310.1, 436.2, 6], [562.5, 794.4, 6], [716.8, 1013.4, 6]], "BEB_cross_section_Å²": {"10 eV": 0.267, "12 eV": 0.835, "15 eV": 1.88, "20 eV": 3.97, "30 eV": 9.2, "50 eV": 14.6, "70 eV": 16.6, "100 eV": 17.3, "200 eV": 15.2, "500 eV": 9.72, "1000 eV": 6.1}, "its_peak": {"eV": 100, "Å²": 17.3}, "BEB_rate_coefficient_for_Maxwellian_electrons_m³_per_s": {"kT = 2 eV": {"value": 4.2e-16, "with_the_methods'_highest_and_lowest_ionisation_energies": [3.6e-16, 4.2e-16]}, "kT = 3 eV": {"value": 2.8e-15, "with_the_methods'_highest_and_lowest_ionisation_energies": [2.6e-15, 2.8e-15]}, "kT = 5 eV": {"value": 1.7e-14, "with_the_methods'_highest_and_lowest_ionisation_energies": [1.6e-14, 1.7e-14]}, "kT = 10 eV": {"value": 9.4e-14, "with_the_methods'_highest_and_lowest_ionisation_energies": [9.2e-14, 9.4e-14]}}, "on_G₀W₀'s_levels": {"G₀W₀_levels_[binding_eV,kinetic_eV,electrons,make-up]": [[8.3, 54.8, 2, "55% Ru 4d"], [8.6, 57.2, 2, "75% Ru 4d"], [9.5, 61.5, 2, "78% Ru 4d"], [10.4, 60.5, 2, "73% Ru 4d"], [13.2, 59.4, 2, "34% F 2p, 25% Ru 4d"], [14.7, 58.7, 2, "36% C 2s, 25% C 2p"], [15.6, 55.3, 4, "46% O 2p, 24% C 2p"], [15.6, 92.9, 2, "100% F 2p"], [15.9, 55.8, 2, "54% O 2p, 29% C 2p"], [16.0, 84.7, 4, "84% F 2p"], [16.5, 57.3, 4, "60% O 2p, 26% C 2p"], [16.8, 65.7, 2, "41% F 2p, 37% O 2p"], [16.9, 59.3, 6, "38% O 2p, 22% F 2p"], [17.1, 76.5, 2, "80% F 2p"], [18.4, 62.1, 2, "64% F 2p"], [18.9, 68.0, 2, "46% O 2p, 22% C 2s"], [19.2, 75.2, 4, "80% F 2p"], [19.4, 71.2, 2, "55% O 2p, 20% O 2s"], [19.7, 61.4, 2, "32% O 2p, 27% C 2s"], [22.3, 62.0, 2, "56% F 2p, 25% P 3s"], [34.7, 78.7, 2, "57% O 2s"], [35.5, 79.2, 4, "57% O 2s"], [38.0, 105.4, 4, "88% F 2s"], [39.6, 90.2, 2, "75% F 2s"], [53.2, 59.9, 4, "98% Ru 4p", "DFT's"], [53.9, 59.6, 2, "97% Ru 4p", "DFT's"], [76.9, 37.3, 2, "94% Ru 4s", "DFT's"], [283.5, 435.4, 6, "99% C 1s", "DFT's"], [525.7, 793.7, 6, "100% O 1s", "DFT's"], [674.9, 1012.8, 6, "100% F 1s", "DFT's"]], "BEB_cross_section_Å²": {"10 eV": 0.466, "12 eV": 1.34, "15 eV": 2.63, "20 eV": 5.91, "30 eV": 12.2, "50 eV": 18.2, "70 eV": 20.3, "100 eV": 20.8, "200 eV": 17.9, "500 eV": 11.3, "1000 eV": 7.04}, "its_peak": {"eV": 94, "Å²": 20.8}, "BEB_rate_coefficient_for_Maxwellian_electrons_m³_per_s": {"kT = 2 eV": 6.5e-16, "kT = 3 eV": 4.2e-15, "kT = 5 eV": 2.4e-14, "kT = 10 eV": 1.3e-13}, "agreement": "Its first level, at 8.27 eV, is within 1% of ωB97M-V's vertical ionisation energy without its spin–orbit shift. Its peak is 20% above that on Hartree–Fock's levels, and its rate at kT = 3 eV is 48% above theirs."}, "in_ωB97M-V": {"dipole_moment_D": 1.71, "mean_polarisability_Å³": 16.2}, "atoms_in_ωB97X-D3(BJ)_Å": "Ru 0.000 0.000 0.000; C -0.358 -1.653 -0.880; O -0.521 -2.727 -1.230; C -1.864 0.186 0.525; O -2.953 0.332 0.807; C 1.845 -0.009 -0.618; O 2.913 0.023 -0.996; F 0.952 1.771 2.719; P 0.652 0.384 2.036; F -0.278 -0.177 3.166; F 1.984 -0.321 2.463", "run_times": ["ωB97X-D3(BJ) relaxations of a neutral species, with its vibrations, and its single points in four functionals and with spin–orbit coupling, and its ions at that structure, its Hartree–Fock orbitals and its dipole in small fields, in PySCF (11 atoms): 3,251 s on 8 vCPUs (AMD EPYC).", "ωB97X-D3(BJ) single points of a neutral and its cation, with the neutral's Hartree–Fock orbitals and G0W0 levels, in PySCF (11 atoms): 270 s on 8 vCPUs (Intel Xeon)."]}